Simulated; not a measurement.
{"material": "amorphous Zr₄₂Hf₃₂Si₂₆ oxide", "nominal_atomic_percent": {"Hf": 10.67, "O": 66.67, "Si": 8.67, "Zr": 14.0}, "how_its_cells_were_made": "The learned potential PET-MAD-S 1.6 cooled 6 melts of about 100 atoms (starting temperature 4000 to 4500 K) at 88 to 99 K/ps, with its pressure corrected to DFT's, to 45% of their starting temperature, and then to 300 K in a few ps. VASP, in r²SCAN+rVV10 without spin, then relaxed each glass's atoms and volume at 0 K. Springs kept the hot anions from pairing. So fast a quench leaves more disorder than a real glass has, and the composition may really crystallise or unmix.", "cells": 6, "density": {"method": "The volume that VASP's r²SCAN+rVV10 gave after the learned potential's quench.", "known_error": "It was 4% from the measured density (root mean square) in 45 oxide glasses and dense films.", "g_per_cm3": 5.87}, "thermal_conductivity": {"method": "Calculated by the harmonic theory of Allen and Feldman, in r²SCAN+rVV10 without spin, by our plane-wave PAW DFT code. That relaxed each cell's atoms again at its volume, to 0.003 eV/Å, and found its force constants by perturbation theory, at 500 eV and Γ. They were interpolated to 4×4×4 wavevectors, with the long-ranged forces of the Born charges. A mode's diffusivity sums its couplings to the others by the heat flux, and we gave that sum's delta function a Gaussian's standard deviation of 1.2 meV, which is four spacings of the lower half of the modes. The modes have Bose–Einstein statistics, and the structure is frozen at every temperature. Anharmonicity, the long free paths of sound waves, any electrons' heat and a film's interfaces are left out.", "known_error": "It usually reads low, and it failed its check on films. For about 55 bulk oxide glasses at room temperature, it gave a median 0.8 of the measured value, and 0.65 to 1.1 for eight in ten. About a quarter of those were measured as diffusivities, which we multiplied by our own heat capacities. For 19 oxide and nitride films the median was 0.8 too, but that range was 0.5 to 1.6, and it predicted the changes between one laboratory's films no better than assuming none. In–Zn and In–Ga–Zn oxides read 0.45 to 0.75, and no oxide of Hf or Zr could be checked. Other temperatures are nearly unchecked, and the cold values can be much lower still, as Si₃N₄'s was at 100 K.", "numerical_tests": "In tests on three to fourteen oxide cells each, other k-points, a higher cutoff or HSE06 moved the value at 300 K by under 2%. Twice the atoms moved Al₂O₃'s by 2%, and SiO₂'s by −1 ± 8%. VASP's force constants, with our own sum, agreed within 3% in two cells.", "at_300_k_w_per_m_k": 0.781, "its_standard_error_over_the_cells": 0.02, "by_cell_at_300_k_w_per_m_k": {"1": 0.72, "2": 0.828, "3": 0.785, "4": 0.799, "5": 0.762, "6": 0.794}, "thermal_diffusivity_at_300_k_mm2_per_s": 0.336, "by_temperature_w_per_m_k": {"100 K": 0.383, "150 K": 0.534, "200 K": 0.644, "250 K": 0.723, "300 K": 0.781, "400 K": 0.856, "500 K": 0.899, "600 K": 0.926}}, "minimum_thermal_conductivity": {"method": "Cahill and Pohl's formula, for comparison, with the speeds of sound from Voigt's averages of VASP's r²SCAN+rVV10 elastic constants. For those a learned potential proposed how the ions follow a strain.", "known_error": "For about 75 oxides and nitrides, the value at 300 K was a median 1.0 times the measured one, and 0.7 to 1.6 for eight in ten. Such cells' Young's moduli average about a fifth under the measured ones, so the speeds are probably a tenth low.", "longitudinal_and_transverse_speeds_km_per_s": [5.13, 2.75], "at_300_k_w_per_m_k": 0.97, "at_high_temperature_w_per_m_k": 1.1}, "thermodynamics": {"method": "Our harmonic sums over the same r²SCAN+rVV10 modes of our DFT code, at constant volume.", "known_error": "They weren't checked against measurements. They leave out anharmonicity, expansion, the glass transition and the configurational entropy.", "heat_capacity_j_per_g_k": {"100 K": 0.157, "150 K": 0.241, "200 K": 0.307, "250 K": 0.358, "300 K": 0.397, "400 K": 0.449, "500 K": 0.48, "600 K": 0.5}, "vibrational_entropy_at_300_k_j_per_k_and_mole_of_atoms": 18.2, "zero_point_energy_mev_per_atom": 77.1}, "vibrations": {"method": "Our sums over the same harmonic r²SCAN+rVV10 modes and Allen–Feldman diffusivities of our DFT code, with the cells pooled. A participation ratio is 1 where all atoms share a mode's energy equally.", "known_error": "They weren't checked against measurements. In four cells of various glasses, VASP's wavenumbers agreed within about 5 cm⁻¹ (root mean square). So small a cell describes the lowest band poorly, and overstates a localised mode's participation ratio.", "columns": ["per cent of the modes", "their mean diffusivity in mm²/s", "per cent of the conductivity at 300 K", "their mean participation ratio at Γ", "per cent of the infrared intensity at Γ, by the Born charges of every cell"], "by_wavenumber_per_cm": {"0 to 100": [7.7, 0.59, 18.8, 0.21, 0.7], "100 to 200": [16.8, 0.396, 26.6, 0.34, 4.2], "200 to 300": [16.2, 0.32, 19.3, 0.4, 10.8], "300 to 400": [14.0, 0.269, 12.5, 0.38, 18.1], "400 to 500": [12.6, 0.263, 9.5, 0.33, 17.9], "500 to 600": [10.8, 0.261, 6.8, 0.3, 13.2], "600 to 700": [6.1, 0.297, 3.6, 0.25, 6.8], "700 to 800": [4.5, 0.191, 1.3, 0.14, 5.9], "800 to 900": [4.1, 0.144, 0.7, 0.1, 7.3], "900 to 1000": [4.2, 0.122, 0.5, 0.09, 7.1], "1000 to 1100": [2.6, 0.191, 0.4, 0.07, 7.0], "1100 to 1200": [0.4, 0.127, 0.0, 0.04, 0.9]}}, "dielectric_response": {"method": "Perturbation theory in r²SCAN+rVV10 by our DFT code, on a shifted 2×2×2 mesh, with the ions' part from the harmonic modes at Γ. One soft mode can dominate that part in a cell, so these are medians over every cell.", "known_error": "These weren't themselves checked against measurements. In 356 oxide cells both constants were a median 2% above those of a method in VASP, whose static constant erred by about 25% against measured oxides. That one was 1.6 to 1.8 times too high for five of nine films with much La or Zr, and only 0.4 to 0.6 of the four highest measured constants, those of Nb₂O₅, SrTa₂O₆, LaLuO₃ and a bismuth borate.", "electronic_dielectric_constant": 3.88, "static_dielectric_constant": 16.3, "mean_born_charges_e": {"Hf": 4.91, "O": -2.3, "Si": 3.59, "Zr": 5.0}}, "run_times": ["r²SCAN+rVV10 relaxation, perturbation theory with a field and Allen–Feldman sums in our DFT code, 6 runs (96 to 102 atoms): 427 to 749 s each on 16 vCPUs (AMD EPYC)."]}